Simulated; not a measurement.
{"formula": "Y2PtAuAl4", "space_group": "Amm2", "property": "Bader charges", "method": {"name": "r²SCAN, with Bader's analysis of the density", "program": "our DFT code", "known_error": "In our tests on over 100 crystals, our DFT code's and VASP's mean charges of an element differed by 0.01 e in the median, and by about 0.3 e at most, in perchlorates, where our DFT code's match a calculation with all the electrons."}, "notes": ["Sites are numbered by element in the order of the structure's list, and are given only where an element's atoms differ by 0.05 e or more.", "A Bader charge is not an oxidation state: in a salt it's usually smaller, and in an alloy it also counts how the atoms share the space.", "Our own script averages the atoms' charges, and gives any maximum of the density on a bond between two like atoms of a non-metal or metalloid to those atoms.", "Electrons between the atoms, as in an electride, count as an atom's unless the density has a maximum there.", "The values leave out spin–orbit coupling."], "structure": {"cell": {"a": 6.857, "b": 4.329, "c": 10.29}, "sites": [["Y", "2a", 0, 0, 0], ["Y", "2b", 0.5, 0, 0.1487], ["Pt", "2a", 0, 0, 0.2826], ["Au", "2b", 0.5, 0, 0.8643], ["Al", "4c", 0.1925, 0, 0.7131], ["Al", "4c", 0.2992, 0, 0.4338]], "relaxed_in": "r²SCAN", "starting_structure": "a calculated one from the Open Quantum Materials Database"}, "values": {"mean_charges_e": {"Y": 1.64, "Pt": -3.91, "Au": -3.39, "Al": 1.01}, "charges_of_unlike_sites_e": {"Al1": 1.05, "Al2": 0.96}, "mean_basin_volumes_Å3": {"Y": 15.7, "Pt": 35.8, "Au": 34.3, "Al": 12.8}}, "ground_state": {"method": "r²SCAN", "program": "our DFT code", "energy_above_hull_meV_per_atom": 9, "magnetic_order": "none"}, "run_times": {"this_property": ["Our DFT code, r²SCAN single point with Bader charges (8 atoms, 576 k-points): 35 s on 4 vCPUs (AMD EPYC)."]}}